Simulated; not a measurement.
{"formula": "InTaO4", "space_group": "C2/m", "property": "refractive index and optical absorption", "method": {"name": "r²SCAN by independent particles, moved to HSE06's gap, without excitons, local fields, phonons or spin–orbit coupling", "program": "dft", "known_error": "In our tests on 54 crystals with direct gaps over 1.2 eV, it missed the refractive index measured below the gap by 3% on average, while Abbe numbers were about a quarter too high, and absorption near the edge was often only half the measured."}, "notes": ["The onsets share the error of HSE06's gap. In our tests on 35 oxides of early transition metals to which it gave over 4 eV, HSE06's gap was always wider than the measured one, mostly an edge of absorption, by 1.0 eV on average.", "The remaining notes are on the crystal's structure and ground state.", "In a wide-gap oxide of Ti, V, Nb, Ta, Mo or W, the gap in r²SCAN is typically 0 to 15% below the measured edge of absorption, by our tests."], "caution": "The crystal's structure or ground state is in some doubt; see the notes after the results.", "structure": {"cell": {"a": 13.255, "b": 3.889, "c": 6.949, "beta": 107.44}, "sites": [["In", "4i", 0.1928, 0, 0.2952], ["Ta", "4i", 0.0994, 0, 0.7135], ["O", "4i", 0.0509, 0, 0.3726], ["O", "4i", 0.1311, 0, 0.9861], ["O", "4i", 0.2465, 0, 0.6477], ["O", "4i", 0.3739, 0, 0.3069]], "relaxed_in": "r²SCAN", "starting_structure": "a calculated one from the Alexandria database"}, "values": {"refractive_index_at_long_wavelengths": 1.93, "electronic_permittivity": 3.72, "refractive_index_at_589_nm": 1.96, "refractive_index_at_589_nm_by_polarisation": {"at 14° from a": 1.93, "along b": 1.98, "at 31° from c": 1.99}, "birefringence_at_long_wavelengths": 0.051, "birefringence_at_589_nm": 0.054, "abbe_number": 37, "onset_of_direct_absorption_at_1_per_μm_eV": 5.87, "onset_above_band_gap_eV": 0.68, "onset_of_direct_absorption_at_10_per_μm_eV": 6.11, "direct_absorption_at_589_nm_per_μm": 0, "efficiency_of_an_ideal_solar_cell_0.5_μm_thick_by_direct_absorption_percent": 0.0}, "ground_state": {"method": "r²SCAN", "program": "dft", "energy_above_hull_meV_per_atom": 55, "magnetic_order": "none"}, "notes_on_the_results": {"notes": ["Every transition is moved up by 1.06 eV, which makes the least direct gap 5.73 eV, as in HSE06. The band gap in HSE06 is 5.18 eV, and without phonons nothing is absorbed between the two.", "The transition across r²SCAN's least direct gap, at Γ, is weak: its Kane energy 2|p|²/m is 0.57 eV, as a mean over polarisations. The first transition at that point whose mean Kane energy is 1 eV or more lies 0.26 eV higher.", "Some polarisation reaches 1 per μm at 5.76 eV, and at 5.95 eV all of them do, a spread of 0.19 eV. The first polarisation lies at 35° from c and the last nearly perpendicular to the bc plane, 62° apart.", "Up to 13 eV, the mean ε₂, smoothed, has peaks of 6.0 at 6.9 eV and 3.6 at 10.8 eV.", "The remaining notes are on the crystal's structure and ground state.", "The crystal lies 55 meV per atom above another structure of this formula, a measured one (COD 4329321) in space group P2/c."]}, "run_times": {"this_property": ["HSE06 single point with band energies (12 atoms, 36 k-points, bands at 2 k-points): 9 s on 16 vCPUs (AMD EPYC).", "r²SCAN single point with independent-particle optics, 2 runs (12 atoms, 108 k-points): 16 s (1 k-point for the optics, 34 empty bands) and 4.5 min (47 empty bands) on 4 vCPUs (AMD EPYC).", "Together these used 22 vCPU-minutes."]}}